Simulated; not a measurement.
{"formula": "Rb2TeO3", "space_group": "C2/m", "property": "Bader charges", "method": {"name": "r²SCAN, with Bader's analysis of the density", "program": "our DFT code", "known_error": "In our tests on over 100 crystals, our DFT code's and VASP's mean charges of an element differed by 0.01 e in the median, and by about 0.3 e at most, in perchlorates, where our DFT code's match a calculation with all the electrons."}, "notes": ["A Bader charge is not an oxidation state: in a salt it's usually smaller, and in an alloy it also counts how the atoms share the space.", "Our own script averages the atoms' charges, and gives any maximum of the density on a bond between two like atoms of a non-metal or metalloid to those atoms.", "The values leave out spin–orbit coupling.", "The remaining notes are on the crystal's structure and ground state.", "A real form can lie above another if it is made at high pressure or temperature. DFT can also misrank two forms, as r²SCAN puts rutile above anatase, and hcp Co above bcc.", "The gap in r²SCAN is typically 20 to 30% too narrow, by our tests."], "caution": "The crystal's structure or ground state is in some doubt; see the notes after the results.", "values": {"mean_charges_e": {"Rb": 0.87, "Te": 2.11, "O": -1.28}, "mean_basin_volumes_Å3": {"Rb": 27.2, "Te": 26.3, "O": 19.9}}, "structure": {"cell": {"a": 11.636, "b": 6.448, "c": 7.506, "beta": 93.78}, "sites": [["Rb", "2a", 0, 0, 0], ["Rb", "2c", 0, 0, 0.5], ["Rb", "4i", 0.3187, 0, 0.3663], ["Te", "4i", 0.3353, 0, 0.8452], ["O", "4i", 0.1822, 0, 0.7594], ["O", "8j", 0.1095, 0.2775, 0.2812]], "relaxed_in": "r²SCAN", "starting_structure": "a calculated one from the Materials Project"}, "ground_state": {"method": "r²SCAN", "program": "our DFT code", "energy_above_hull_meV_per_atom": 11, "magnetic_order": "none"}, "notes_on_the_results": {"notes": ["The remaining notes are on the crystal's structure and ground state.", "The crystal lies 11 meV per atom above another structure of this formula, one built by analogy with a form of K₂TeO₃, in space group P-3."]}, "run_times": {"this_property": ["Our DFT code, r²SCAN single point with Bader charges (12 atoms, 144 k-points): 22 s on 4 vCPUs (AMD EPYC)."]}}